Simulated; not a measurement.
{"material": "amorphous SiO₂/largely crystalline HfO₂ with an oxide layer of 50% Mo and 50% Ti", "family": "dipole layers between amorphous silica and largely crystalline hafnia", "design": {"dopant": "Mo", "codopant": "Ti", "share": 50}, "added_cations_1e14_per_cm2": {"Mo": 3.63, "Ti": 3.63}, "method": "Learned potentials made this structure. NEP89 quenched the two films, and PET-MAD relaxed them, and then, with every mass set to 25 u, melted the middle of the stack at 5000 K, held it at 3200 K for 4.5 ps, cooled it to 1400 K in 9 ps and then to 100 K, and relaxed it. r²SCAN at 500 eV (PAW, Γ point, dipole correction) then relaxed it for up to 12 steps, towards 0.12 eV/Å. Atoms tagged 0 stayed where the potentials put them, and those tagged 2 moved as one body. The undoped stacks' and crystalline oxides' values were calculated beforehand in the DFT code, with the same PAW files. A threshold shift is the vacuum step of a blank, which is the same stack with a layer of HfO₂, less this stack's.", "check_against_measurements": "This method missed its check: for six elements, differences between mean shifts were 0.32 V off, where 0.25 was allowed and predicting no change gives 0.44. That supports a large change's direction, and not its size. The other quantities are unchecked. No measured shift was compared for Mo. Measured with Ti alone, in other stacks: about +0.25 V for 1 nm of its oxide (Maeng et al., Applied Physics Letters 96, 082905, 2010).", "limits": "There is no silicon channel, gate metal or fixed charge, and the layer was put at the interface by hand. The potentials have no explicit long-range electrostatics. PET-MAD's energies favour large dipoles more than r²SCAN's do, so it probably exaggerates differences between layers. The slab's free faces can set its gap. The melt's height is fixed by an assumed volume for each oxide, which the added thickness mostly repeats.", "note": "This is one small glass. Its step scatters from glass to glass by 0.6 to 1.2 V, depending on the layer, so only the mean of many is a prediction. A state's shares are as the DFT code divides it among the atoms, and another division would give other shares.", "zero_of_the_shifts": "The blank only adds HfO₂ to HfO₂, which should shift nothing, yet its vacuum step lies 0.26 ± 0.05 V from that of the stack with no layer, for an unknown cause. So the zero of these shifts is unsure by about that much, and those from the blank were mostly more negative than the measured ones.", "threshold_shift_of_all_cells_V": {"mean": -0.268, "standard_error": 0.067, "cells": 127, "mean_from_the_stack_with_no_layer": -0.002}, "r2SCAN": {"vacuum_step_hafnia_less_silica_eV": -1.333, "slab_gap_eV": 2.109, "highest_filled_state_shares": {"Si": 0.0, "O": 0.95, "Hf": 0.05, "Mo": 0.0, "Ti": 0.0}, "lowest_empty_state_shares": {"Si": 0.0, "O": 0.37, "Hf": 0.04, "Mo": 0.55, "Ti": 0.04}, "threshold_shift_V": -0.642, "largest_force_left_eV_per_angstrom": 0.097, "dopants": {"Mo": {"effective_coordination_number": 4.36, "oxygen_bond_angstrom": 1.822, "share_of_its_oxygens_on_Si": 0.0, "share_of_its_oxygens_on_Hf": 0.61}, "Ti": {"effective_coordination_number": 4.64, "oxygen_bond_angstrom": 1.894, "share_of_its_oxygens_on_Si": 0.06, "share_of_its_oxygens_on_Hf": 0.71}}, "Si_O_Si_bridges": 47, "oxygens_on_one_Si": 2, "O_O_bonds": 0}, "structure_from_the_learned_potentials": {"cell_angstrom": [10.5, 10.5, 30.0], "elements": "Si Si O O O Si O Si Si O O Si O O Si O O O O O O Si O O Si Si Si Si O O O Si O O O O Si O Si O O O O O Si O O O Si O O Si O Si O O Si O O O Si O Si O O O O O Si O Si O O O O Hf O Hf O Hf O O Hf O Hf Hf O O Hf O O O Hf O Hf O Hf O O O Hf O Hf O Hf Hf O Hf O O O O O O O O O O O O Hf O O O O Hf Hf O O Hf O O O Hf Hf Hf O Hf O O Hf O O O Mo Mo O O O Mo O O Ti O O O Mo O O O O O O Ti O Ti O O O O O Ti", "tags": "0110110001000111101101101011110110011101111111001001001110100000110001002121111122221222211212122111112211122121112121212212121212222122211122111111111111111111111111111111", "positions_angstrom": [[5.265, 9.789, 6.295], [7.563, 5.762, 9.308], [1.461, 5.885, 13.639], [4.364, 3.748, 6.7], [8.673, 5.343, 10.435], [1.839, 4.308, 13.805], [2.082, 4.79, 7.351], [4.171, 7.804, 8.308], [0.012, 1.104, 7.022], [3.693, 9.62, 11.988], [4.382, 6.175, 8.028], [0.307, 8.926, 6.03], [2.952, 1.602, 7.505], [9.65, 1.369, 13.279], [9.234, 8.324, 11.459], [8.217, 3.494, 13.236], [6.797, 5.487, 12.405], [5.263, 8.869, 7.673], [9.943, 3.193, 11.258], [9.609, 9.854, 11.756], [6.665, 4.502, 8.821], [3.828, 8.116, 11.446], [1.796, 2.931, 9.243], [0.81, 10.486, 6.134], [10.48, 0.043, 12.919], [8.231, 9.89, 6.267], [1.151, 6.534, 12.186], [6.566, 6.92, 11.714], [2.832, 4.034, 12.562], [1.455, 0.445, 12.379], [0.596, 0.721, 8.52], [6.87, 3.868, 12.429], [0.424, 3.537, 13.669], [3.448, 6.298, 5.659], [4.139, 8.991, 5.369], [7.77, 7.951, 12.049], [2.884, 0.452, 11.621], [6.908, 3.102, 10.96], [2.056, 1.378, 8.838], [2.46, 7.347, 11.762], [9.335, 8.161, 9.856], [3.583, 4.607, 18.963], [6.552, 6.759, 10.092], [5.436, 3.424, 13.078], [10.098, 4.572, 10.414], [3.786, 1.701, 12.041], [1.498, 8.148, 5.239], [10.365, 4.466, 8.827], [9.686, 2.915, 12.849], [6.758, 9.815, 5.609], [2.825, 8.132, 7.45], [5.853, 3.438, 9.747], [8.307, 6.558, 8.12], [2.994, 7.885, 5.842], [4.018, 8.112, 9.852], [2.719, 0.509, 10.003], [4.142, 3.265, 12.083], [8.932, 0.849, 6.659], [10.338, 7.455, 12.259], [9.318, 9.075, 5.341], [3.603, 5.219, 6.92], [0.397, 2.699, 6.912], [4.455, 2.186, 7.307], [5.073, 0.924, 6.47], [4.539, 3.89, 10.615], [0.804, 5.418, 11.067], [5.297, 2.321, 8.706], [10.45, 8.149, 7.449], [1.056, 3.74, 8.02], [5.119, 7.467, 12.159], [9.045, 8.014, 8.278], [8.076, 9.159, 7.7], [2.113, 5.715, 24.701], [5.757, 10.213, 20.937], [9.109, 5.715, 24.697], [8.51, 0.684, 16.819], [3.896, 8.885, 20.135], [3.845, 5.893, 20.601], [0.023, 1.139, 16.336], [7.537, 0.671, 20.619], [9.102, 2.905, 24.757], [2.108, 0.464, 24.707], [0.36, 1.756, 24.335], [0.364, 0.503, 22.751], [8.876, 3.461, 19.576], [9.115, 9.594, 23.237], [9.114, 0.466, 24.709], [0.359, 3.229, 22.949], [3.861, 7.005, 24.333], [7.381, 4.902, 19.128], [2.092, 6.969, 20.228], [5.61, 8.155, 24.76], [9.299, 8.806, 19.012], [5.606, 0.464, 24.693], [2.033, 8.777, 19.197], [7.368, 0.497, 22.751], [2.112, 4.342, 23.23], [9.361, 4.577, 21.143], [10.357, 6.908, 15.594], [9.46, 9.311, 16.872], [5.594, 3.727, 19.156], [7.019, 2.432, 19.711], [9.106, 4.34, 23.231], [7.347, 5.751, 22.751], [0.31, 5.94, 20.668], [3.742, 0.397, 20.633], [6.119, 0.435, 13.464], [5.604, 4.344, 23.234], [2.113, 2.907, 24.758], [8.396, 6.212, 17.08], [2.111, 8.157, 24.759], [2.615, 3.889, 15.142], [0.378, 10.073, 19.111], [2.077, 4.488, 20.988], [7.365, 8.475, 22.948], [9.153, 1.93, 20.91], [5.606, 5.712, 24.712], [4.18, 2.17, 19.636], [3.849, 0.495, 22.746], [1.923, 9.816, 21.109], [5.611, 9.586, 23.23], [5.603, 2.905, 24.758], [4.25, 0.75, 15.815], [3.862, 8.471, 22.94], [9.097, 9.883, 21.016], [3.856, 1.755, 24.327], [3.622, 4.393, 16.772], [3.858, 3.219, 22.932], [5.244, 4.421, 21.027], [7.36, 7.004, 24.335], [0.364, 8.475, 22.938], [0.365, 5.752, 22.746], [7.353, 3.225, 22.938], [0.371, 0.832, 20.685], [0.364, 7.008, 24.329], [2.112, 9.593, 23.232], [3.865, 5.748, 22.749], [5.402, 8.71, 18.854], [5.269, 6.714, 19.517], [4.019, 6.176, 15.549], [7.356, 1.758, 24.329], [9.116, 8.155, 24.761], [0.509, 7.717, 18.008], [3.567, 8.323, 17.781], [5.99, 0.408, 15.138], [6.896, 6.33, 17.937], [9.007, 2.544, 17.727], [5.357, 0.117, 18.18], [4.839, 8.844, 14.893], [0.256, 5.883, 17.071], [0.031, 4.25, 16.355], [0.502, 2.554, 19.285], [0.286, 8.693, 15.774], [1.996, 5.766, 17.139], [7.046, 1.754, 15.763], [2.186, 8.461, 15.656], [3.9, 7.883, 15.961], [2.3, 2.844, 17.626], [2.769, 0.254, 18.692], [10.272, 5.141, 18.781], [7.176, 9.774, 15.872], [5.777, 7.624, 17.04], [5.619, 5.104, 17.37], [0.375, 2.572, 17.265], [8.09, 0.052, 18.71], [4.024, 1.187, 17.61], [7.383, 7.922, 18.942], [9.761, 7.483, 20.388], [2.164, 1.822, 21.006], [0.046, 9.58, 14.232], [4.866, 2.856, 17.314], [2.382, 3.099, 19.676]]}, "structure_after_r2SCAN": {"cell_angstrom": [10.5, 10.5, 30.0], "elements": "Si Si O O O Si O Si Si O O Si O O Si O O O O O O Si O O Si Si Si Si O O O Si O O O O Si O Si O O O O O Si O O O Si O O Si O Si O O Si O O O Si O Si O O O O O Si O Si O O O O Hf O Hf O Hf O O Hf O Hf Hf O O Hf O O O Hf O Hf O Hf O O O Hf O Hf O Hf Hf O Hf O O O O O O O O O O O O Hf O O O O Hf Hf O O Hf O O O Hf Hf Hf O Hf O O Hf O O O Mo Mo O O O Mo O O Ti O O O Mo O O O O O O Ti O Ti O O O O O Ti", "tags": "0110110001000111101101101011110110011101111111001001001110100000110001002121111122221222211212122111112211122121112121212212121212222122211122111111111111111111111111111111", "positions_angstrom": [[5.265, 9.789, 6.295], [7.538, 5.782, 9.301], [1.369, 6.051, 13.624], [4.364, 3.748, 6.7], [8.646, 5.384, 10.429], [1.794, 4.5, 13.843], [2.082, 4.79, 7.351], [4.171, 7.804, 8.308], [0.012, 1.104, 7.022], [3.676, 9.707, 11.996], [4.382, 6.175, 8.028], [0.307, 8.926, 6.03], [2.952, 1.602, 7.505], [9.613, 1.52, 13.252], [9.173, 8.44, 11.442], [8.196, 3.638, 13.229], [6.753, 5.57, 12.364], [5.263, 8.869, 7.673], [9.976, 3.302, 11.286], [9.507, 9.98, 11.75], [6.665, 4.502, 8.821], [3.791, 8.207, 11.432], [1.794, 2.93, 9.24], [0.81, 10.486, 6.134], [10.406, 0.178, 12.887], [8.231, 9.89, 6.267], [1.087, 6.679, 12.162], [6.517, 6.998, 11.671], [2.819, 4.178, 12.63], [1.392, 0.505, 12.337], [0.596, 0.721, 8.52], [6.835, 3.957, 12.421], [0.4, 3.676, 13.73], [3.448, 6.298, 5.659], [4.139, 8.991, 5.369], [7.706, 8.044, 12.0], [2.845, 0.528, 11.63], [6.87, 3.144, 10.978], [2.056, 1.378, 8.838], [2.406, 7.469, 11.736], [9.32, 8.214, 9.853], [3.434, 5.114, 19.053], [6.515, 6.794, 10.053], [5.396, 3.533, 13.074], [10.09, 4.655, 10.402], [3.682, 1.811, 12.081], [1.498, 8.148, 5.239], [10.365, 4.466, 8.827], [9.677, 3.069, 12.868], [6.758, 9.815, 5.609], [2.825, 8.132, 7.45], [5.826, 3.454, 9.75], [8.307, 6.558, 8.12], [2.994, 7.885, 5.842], [3.994, 8.162, 9.84], [2.731, 0.543, 10.013], [4.09, 3.364, 12.1], [8.932, 0.849, 6.659], [10.285, 7.606, 12.26], [9.318, 9.075, 5.341], [3.603, 5.219, 6.92], [0.397, 2.699, 6.912], [4.455, 2.186, 7.307], [5.073, 0.924, 6.47], [4.501, 3.922, 10.605], [0.758, 5.562, 11.04], [5.297, 2.321, 8.706], [10.45, 8.149, 7.449], [1.056, 3.74, 8.02], [5.073, 7.535, 12.139], [9.045, 8.014, 8.278], [8.076, 9.159, 7.7], [1.943, 6.254, 24.784], [5.587, 10.731, 21.029], [8.938, 6.254, 24.781], [8.348, 1.17, 16.887], [3.728, 9.4, 20.229], [3.679, 6.403, 20.682], [-0.15, 1.66, 16.371], [7.376, 1.167, 20.694], [8.932, 3.445, 24.84], [1.937, 1.004, 24.79], [0.19, 2.296, 24.418], [0.193, 1.042, 22.835], [8.728, 3.954, 19.684], [8.945, 10.133, 23.321], [8.943, 1.005, 24.792], [0.189, 3.768, 23.032], [3.69, 7.544, 24.417], [7.232, 5.421, 19.258], [1.945, 7.467, 20.273], [5.44, 8.694, 24.844], [9.143, 9.306, 19.034], [5.436, 1.003, 24.777], [1.869, 9.279, 19.276], [7.198, 1.037, 22.834], [1.941, 4.881, 23.313], [9.198, 5.098, 21.224], [10.213, 7.331, 15.641], [9.329, 9.821, 16.916], [5.443, 4.236, 19.254], [6.861, 2.93, 19.79], [8.936, 4.879, 23.315], [7.176, 6.29, 22.835], [0.168, 6.436, 20.752], [3.578, 0.916, 20.721], [5.998, 0.783, 13.561], [5.433, 4.884, 23.317], [1.943, 3.446, 24.841], [8.277, 6.764, 17.253], [1.94, 8.696, 24.843], [2.542, 4.238, 15.236], [0.215, 10.573, 19.181], [1.917, 5.006, 21.078], [7.195, 9.014, 23.032], [8.984, 2.428, 21.003], [5.436, 6.252, 24.795], [4.013, 2.688, 19.729], [3.678, 1.035, 22.829], [1.755, 10.336, 21.185], [5.441, 10.125, 23.314], [5.433, 3.444, 24.841], [4.099, 1.226, 15.902], [3.692, 9.01, 23.024], [8.931, 10.387, 21.086], [3.685, 2.294, 24.411], [3.483, 4.888, 16.852], [3.688, 3.758, 23.016], [5.079, 4.935, 21.112], [7.19, 7.543, 24.419], [0.193, 9.014, 23.022], [0.195, 6.291, 22.83], [7.183, 3.764, 23.022], [0.205, 1.336, 20.768], [0.193, 7.548, 24.413], [1.942, 10.132, 23.315], [3.695, 6.287, 22.833], [5.244, 9.215, 18.971], [5.125, 7.21, 19.61], [3.882, 6.648, 15.649], [7.186, 2.298, 24.413], [8.946, 8.694, 24.844], [0.375, 8.217, 18.003], [3.414, 8.823, 17.89], [5.832, 0.844, 15.232], [6.745, 6.839, 18.08], [8.864, 3.02, 17.825], [5.2, 0.623, 18.283], [4.698, 9.321, 14.986], [0.086, 6.328, 17.144], [-0.164, 4.712, 16.406], [0.342, 3.05, 19.386], [0.165, 9.08, 15.883], [1.825, 6.194, 17.219], [6.899, 2.21, 15.816], [2.075, 8.911, 15.766], [3.791, 8.354, 16.078], [2.138, 3.356, 17.742], [2.617, 0.769, 18.78], [10.146, 5.615, 18.872], [6.999, 10.235, 16.028], [5.62, 8.129, 17.152], [5.491, 5.619, 17.47], [0.211, 3.056, 17.336], [7.925, 0.549, 18.773], [3.872, 1.686, 17.695], [7.217, 8.43, 19.084], [9.692, 8.011, 20.4], [2.0, 2.332, 21.093], [-0.044, 9.81, 14.258], [4.719, 3.357, 17.409], [2.219, 3.607, 19.76]]}, "run_times": ["melt and quench of 2 cells with the learned potential PET-MAD, 64 runs (172 atoms): 2,129 to 6,232 s each on 4 vCPUs (AMD EPYC, Intel Xeon).", "r²SCAN relaxation, 128 runs (172 atoms): 163 to 1,168 s each on 16 vCPUs (AMD EPYC, Intel Xeon).", "HSE06 single point, 4 runs (172 atoms): 788 to 1,011 s each on 16 vCPUs (AMD EPYC)."]}